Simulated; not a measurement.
{"formula": "CaYMg14", "space_group": "P4/mmm", "property": "plasma frequency and Fermi velocity", "method": {"name": "r²SCAN", "program": "The DFT code and BoltzTraP2 26.3.1", "known_error": "In our tests on 28 metals, its plasma frequencies missed the measured ones by 13% in the median and were mostly too high, most of all in the magnets Fe and FeSn, at 1.7 and 2.6 times the measured."}, "notes": ["BoltzTraP2 interpolated the bands from 896 irreducible k-points. The sums over the Fermi surface are at 300 K, without spin–orbit coupling. The plasma frequency is Drude's, unscreened. All electrons are taken to have one mean free path λ, which isn't calculated. Correlations that make electrons heavier are left out."], "structure": {"cell": {"a": 6.944, "c": 8.006}, "sites": [["Ca", "1a", 0, 0, 0], ["Y", "1c", 0.5, 0.5, 0], ["Mg", "1b", 0, 0, 0.5], ["Mg", "1d", 0.5, 0.5, 0.5], ["Mg", "2e", 0, 0.5, 0.5], ["Mg", "2f", 0, 0.5, 0], ["Mg", "8r", 0.2522, 0.2522, 0.2669]], "relaxed_in": "r²SCAN", "starting_structure": "a calculated one from the Alexandria database"}, "values": {"plasma_frequency_eV": 4.36, "rms_fermi_velocity_1e5_m_per_s": 6.79, "resistivity_times_mean_free_path_1e-16_ohm_m2": 18.9, "lowest_plasma_frequency_eV": 3.7, "highest_plasma_frequency_eV": 4.66, "resistivity_times_mean_free_path_along_best_axis_1e-16_ohm_m2": 17.0, "resistivity_times_mean_free_path_along_worst_axis_1e-16_ohm_m2": 24.1}, "ground_state": {"method": "r²SCAN", "program": "dft", "energy_above_hull_meV_per_atom": 27, "magnetic_order": "none"}, "notes_on_the_results": {"notes": ["The plasma frequency is 4.66 eV in the ab plane and 3.70 along c, with a root mean square of 4.36. On their own k-mesh, these sums have 0.38 states per eV and atom at the Fermi level.", "The resistivity times λ is 17.0 × 10⁻¹⁶ Ω m² in the ab plane and 24.1 along c, with a harmonic mean of 18.9.", "The remaining notes are on the crystal's structure and ground state.", "The crystal's relaxation began in space group Amm2 with 16 atoms in the primitive cell, and ended within 0.03 Å of the higher symmetry of space group P4/mmm."]}, "run_times": {"this_property": ["r²SCAN single point with band energies, 9 runs (16 atoms, 108 k-points): from 12 s (bands at 30 k-points) to 63 s (bands at 896 k-points) on 16 vCPUs, summing to 4.8 min.", "BoltzTraP2, band interpolation and Boltzmann transport, 5 runs (16 atoms, 10 bands): from 4 s (30 irreducible k-points) to 12 s (896 irreducible k-points) on 4 vCPUs (AMD EPYC), summing to 37 s.", "Together these used 80 vCPU-minutes."]}}